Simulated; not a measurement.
{"formula": "SmScSi", "space_group": "I4/mmm", "property": "optical response and colour of a metal", "method": {"name": "r²SCAN", "program": "our DFT code", "known_error": "In our tests on 21 metals, its reflectance near 633 nm missed the measured one by 4 percentage points in the median, but by 19 to 28 in copper, TiN and AuAl₂, and in an earlier test by 38 in VN."}, "notes": ["The spectrum is that of independent particles, without local fields or spin–orbit coupling. The free electrons' damping isn't calculated, but taken as 0.1 eV. The transitions between bands are smeared by 0.1 eV, and their lifetimes, which would smooth peaks and dips, are left out.", "A reflectance is a flat surface's at normal incidence, and the colour is that of its mirror reflection in daylight. They and ε are means over polarisations. The film is free-standing and has that mean ε, and the sunlight is AM1.5G. The sphere is far smaller than the wavelength, and a value for a range is a mean over photon energy.", "These are the figures of the magnetic order that is given, and can change much with that order. The plasma energy and colour can be far off if the moments are false. The 4f electrons of Sm are held in the core, so every transition from or to them is missing.", "The lowest plasmon is taken as the first energy at which ε₁ rises through zero with an ε₂ under 2, or under 5 if that zero is sharp. The strongest peak of energy loss can lie far higher. Over 8 eV ε₁ often grazes zero, so the plasmon can be many eV wide, and another zero could have counted. Its energy hasn't been tested against measurement.", "The remaining notes are on the crystal's structure and ground state.", "Sm is calculated as trivalent, with its 4f electrons held in the core, so their moment and levels are left out. Its PAW file is pslibrary's, regenerated with an added f projector that was set by agreement with VASP.", "r²SCAN can give a metal moments that are too large, or that the real one lacks, and can choose the wrong order."], "structure": {"cell": {"a": 4.26, "c": 15.724}, "sites": [["Sm", "4e", 0, 0, 0.1776], ["Sc", "4c", 0, 0.5, 0], ["Si", "4e", 0, 0, 0.3765]], "relaxed_in": "r²SCAN", "starting_structure": "a measured one from the Crystallography Open Database"}, "values": {"unscreened_plasma_energy_of_free_electrons_eV": 2.24, "least_unscreened_plasma_energy_over_polarisations_eV": 1.55, "polarisation_of_plasmon_and_onset": "across c", "lowest_plasmon_eV": 14.14, "interband_onset_eV": null, "reflectance_percent": {"450 nm": 46, "550 nm": 48, "633 nm": 52, "650 nm": 52}, "permittivity_at_633_nm": {"ε1": 2.7, "ε2": 20}, "interband_ε2": {"0.5 eV": 20, "0.75 eV": 19, "1 eV": 17, "1.25 eV": 17, "1.5 eV": 19, "2 eV": 19, "3 eV": 11, "5 eV": 8.4}, "colour_CIELAB": {"L*": 75, "a*": 2, "b*": 3, "C*": 4}, "sunlight_absorbed_by_an_opaque_piece_percent": 52, "daylight_through_a_10_nm_film_percent": 29, "width_of_hyperbolic_range_eV": 0.0, "absorption_of_a_small_sphere_in_water_um2_per_um3": {"400 to 700 nm": 17, "700 to 1350 nm": 4.6}, "mean_interband_ε2_from_800_to_2500_nm": 18}, "ground_state": {"method": "r²SCAN", "program": "our DFT code", "energy_above_hull_meV_per_atom": 0, "magnetic_order_without_4f_moments": "ferromagnetic"}, "notes_on_the_results": {"notes": ["The free electrons' plasma energy is 2.24 eV (2.5 across c and 1.6 along c). The plasmon is given for light polarised across c, where the crystal conducts best. That polarisation's ε₁ first rises through zero at 0.52 eV, but with an ε₂ of 20 that is too damped to count as a plasmon. The lowest zero that is sharp, or has little loss, is the plasmon at 14.14 eV.", "Up to 8 eV, the mean ε₂ of the transitions between bands has local peaks of 22 at 1.7 eV and 8.4 at 6.5 eV. For light polarised across c, the ε₂ of the transitions between bands is already over 1 at 0.3 eV, the lowest energy that is looked at, so no onset is given. A clear window, in which it stays under 1 just above the plasmon, is looked for only where the plasmon lies under 5 eV.", "At 633 nm, by axis, ε is 5.9 + 18i across c and −3.7 + 26i along c. Depending on the polarisation, it reflects 47% across c and 60% along c, a contrast of 13 points.", "The absorption of a small sphere of it in water has no strong, clear peak between 0.5 and 5 eV, but rises to 49 μm² per μm³ by 5 eV. The sphere's plasmon needs ε₁ near −3.5 and a small ε₂.", "From 1.84 eV to 3.05 eV, ε₁ is negative for one polarisation and positive for another, and that is the widest of several such stretches. But to count as hyperbolic it has to be larger in size than ε₂ in both, and no such range is 0.05 eV wide. Within that stretch it comes nearest at 2.26 eV, where ε is 4.5 + 14i across c and −4.5 + 15i along c."]}, "run_times": {"this_property": ["Our DFT code, r²SCAN single point with independent-particle optics (6 atoms, 784 k-points, 61 empty bands, spin-polarised): 9.7 min on 4 vCPUs (AMD EPYC)."]}}